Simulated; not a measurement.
{"formula": "La2InAl3", "space_group": "Fmmm", "property": "plasma frequency and Fermi velocity", "method": {"name": "r²SCAN", "program": "The DFT code and BoltzTraP2 26.3.1", "known_error": "In our tests on 28 metals, its plasma frequencies missed the measured ones by 13% in the median and were mostly too high, most of all in the magnets Fe and FeSn, at 1.7 and 2.6 times the measured."}, "notes": ["BoltzTraP2 interpolated the bands from 832 irreducible k-points. The sums over the Fermi surface are at 300 K, without spin–orbit coupling. The plasma frequency is Drude's, unscreened. All electrons are taken to have one mean free path λ, which isn't calculated. Correlations that make electrons heavier are left out."], "caution": "The crystal's structure or ground state is in some doubt; see the notes after the results.", "structure": {"cell": {"a": 9.011, "b": 9.055, "c": 15.683}, "sites": [["La", "8f", 0.25, 0.25, 0.25], ["La", "8g", 0.2503, 0, 0], ["In", "8i", 0, 0, 0.1667], ["Al", "8i", 0, 0, 0.3369], ["Al", "16m", 0, 0.2448, 0.4184]], "relaxed_in": "r²SCAN", "starting_structure": "a calculated one from the Alexandria database"}, "values": {"plasma_frequency_eV": 3.41, "rms_fermi_velocity_1e5_m_per_s": 4.8, "resistivity_times_mean_free_path_1e-16_ohm_m2": 21.5, "lowest_plasma_frequency_eV": 2.79, "highest_plasma_frequency_eV": 3.78, "resistivity_times_mean_free_path_along_best_axis_1e-16_ohm_m2": 17.8, "resistivity_times_mean_free_path_along_worst_axis_1e-16_ohm_m2": 29.0}, "ground_state": {"method": "r²SCAN", "program": "dft", "energy_above_hull_meV_per_atom": 22, "magnetic_order": "none"}, "notes_on_the_results": {"notes": ["The plasma frequency is 3.78 eV along b, 3.56 along c and 2.79 along a, with a root mean square of 3.41. On their own k-mesh, these sums have 0.51 states per eV and atom at the Fermi level.", "The resistivity times λ is 17.8 × 10⁻¹⁶ Ω m² along b, 20.3 along c and 29.0 along a, with a harmonic mean of 21.5.", "The remaining notes are on the crystal's structure and ground state.", "The crystal's relaxation moved far from the starting structure."]}, "run_times": {"this_property": ["r²SCAN single point with band energies, 7 runs (12 atoms, 147 k-points): from 10 s (bands at 50 k-points) to 44 s (bands at 832 k-points) on 16 vCPUs (AMD EPYC), summing to 2.7 min.", "BoltzTraP2, band interpolation and Boltzmann transport, 4 runs (12 atoms, 6 bands): from 3 s (50 irreducible k-points) to 5 s (832 irreducible k-points) on 4 vCPUs (Intel Xeon), summing to 15 s.", "Together these used 45 vCPU-minutes."]}}